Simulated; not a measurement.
{"formula": "K3UF7", "space_group": "I4_1/a", "property": "magnetic ordering temperature, exchange couplings and magnons", "method": {"name": "r²SCAN+U (U = 1 eV on uranium) fit to collinear orders' energies, with a classical Monte Carlo", "program": "The DFT code and UppASD 6.0.2", "known_error": "Our tests had too few crystals with such spins to give its error."}, "notes": ["These values belong to the calculated collinear order, which may well not be the real one, and another order would have others.", "The couplings are from the energies of collinear orders, with the relaxed crystal held. 14 runs were made, in cells of up to 88 atoms. The k-meshes have 8 to 16 points.", "The remaining notes are on the crystal's structure and ground state.", "The ground state's moments on uranium are the spins alone, without the orbital moments that spin–orbit coupling brings. The real moments on uranium, and their order, may be quite different, or they may vanish.", "In our tests on UO₂, CeO₂ and CeF₃, the gap in r²SCAN+U was about 1 to 3 eV too narrow (against the measured gaps in Chen and Kaltsoyannis, J. Phys. Chem. C 126, 11426, 2022; Lukens et al., Chemical Science, 2023; and Itoh et al., Journal of Luminescence, 2009).", "With spin–orbit coupling a gap in r²SCAN+U is usually too narrow, so it needn't be nearer the real one than the gap without.", "r²SCAN+U can choose the wrong magnetic order, or give one to a crystal that really has none."], "caution": "Some of these results are doubtful; see the notes after them.", "values": {"curie_temperature_K": null}, "structure": {"origin_choice": 2, "cell": {"a": 9.22, "c": 18.077}, "sites": [["K", "4a", 0, 0.25, 0.125], ["K", "4b", 0, 0.25, 0.625], ["K", "16f", 0.2162, 0.0064, 0.4861], ["U", "8e", 0, 0.25, 0.3543], ["F", "8e", 0, 0.25, 0.4797], ["F", "16f", 0.0077, 0.3947, 0.2541], ["F", "16f", 0.0717, 0.4779, 0.3918], ["F", "16f", 0.0725, 0.4744, 0.8975]], "relaxed_in": "r²SCAN+U (U = 1 eV on uranium)", "starting_structure": "a measured one from the Crystallography Open Database"}, "ground_state": {"method": "r²SCAN+U", "program": "dft", "energy_above_hull_meV_per_atom": 20, "magnetic_order": "ferromagnetic", "kind_of_order_is_decided_in_this_method": false}, "notes_on_the_results": {"notes": ["Because of the f moments of U, none of the figures below is given as a value.", "They are fitted to E = −Σ J e·e over pairs of unit vectors, so a positive J favours parallel spins. There are 7 couplings, out to 9.2 Å, which take in those of longer bonds. The fit misses the energies by 0.00 meV per spin, where those energies span 0.01 meV per spin. The spins are U 2.0 μB, by the orders' net moments. Spin–orbit coupling is left out, and the functional describes the f moments of U badly, so what follows may be far from the truth.", "No coupling reaches 0.01 meV, so its spins are as good as free, and there are no values.", "The fit has strong couplings of opposite signs at about 9.2 Å. They may stand in for a longer bond that it lacks, in which case its ordering temperature and magnons may be far off.", "The remaining notes are on the crystal's structure and ground state.", "The magnetic order is undecided, since the lowest states are too close to rank with confidence.", "The ground state's band edges weren't searched for again with spin–orbit coupling, so its gap with that may be too wide."]}, "run_times": {"this_property": ["r²SCAN+U single point, 14 runs (spin-polarised): from 41 s (44 atoms, 16 k-points) to 6.8 min (88 atoms, 8 k-points) on 16 vCPUs (AMD EPYC), summing to 40 min."]}}